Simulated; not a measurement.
{"formula": "Sc2InN", "space_group": "P6_3/mmc", "property": "phonon-limited electrical resistivity", "method": {"name": "Harmonic phonons and their coupling to the electrons by linear response in r²SCAN, without spin–orbit coupling, and then the Boltzmann equation, whose result our own script scales to the converged plasma energy", "program": "dft", "known_error": "In our tests it gave 0.35 to 1.6 times the measured resistivities of 37 compounds, and typically 0.85 times."}, "notes": ["The mesh of phonons stands for a supercell 13 Å wide. The electrons' smearing of 0.4 eV, with which the phonons were calculated, can hide a weak charge-density wave. For the sums over the Fermi surface, the phonons and their coupling were interpolated onto a much denser mesh.", "The resistivity that is given without an axis is the inverse of the conductivity's mean over directions, the mean free path is a mean too, and the plasma energy a root mean square.", "The wire is a square one along the best of three directions at right angles, whose walls scatter every electron diffusely. Wires in other directions may differ: in our two tests on cubic metals, they gave up to 7% more in NiAl, and about twice as much in ReO₃.", "Spin fluctuations are left out, and if they are strong here they would add to the resistivity.", "In our tests on 20 superconductors, λ in r²SCAN was typically 1.5 times the value inferred from experiment."], "caution": "Some of these results are doubtful; see the notes after them.", "values": {"resistivity_300K_microohm_cm": 22, "resistivity_by_axis_300K_microohm_cm": {"a": 16, "c": 79}, "resistivity_rise_300K_percent_per_K": 0.4, "resistivity_77K_microohm_cm": 2.8, "resistivity_of_8nm_wire_along_best_of_three_axes_300K_microohm_cm": 25, "current_weighted_mean_free_path_300K_nm": 6.6, "drude_lifetime_300K_fs": 12, "electronic_thermal_conductivity_by_wiedemann_franz_300K_W_per_m_K": 34, "plasma_energy_eV": 4.3, "plasma_energy_by_axis_eV": {"a": 5.1, "c": 2.2}, "root_mean_square_fermi_speed_1e6_m_per_s": 0.47, "states_of_both_spins_at_fermi_level_per_eV_per_atom": 0.55, "electron_phonon_coupling_lambda": 0.34, "transport_electron_phonon_coupling": 0.4, "phonon_energy_below_which_half_of_the_transport_coupling_lies_meV": 24, "phonon_energy_below_which_half_of_the_resistivity_at_77K_lies_meV": 12}, "structure": {"cell": {"a": 3.267, "c": 14.837}, "sites": [["Sc", "4f", "1/3", "2/3", 0.5808], ["In", "2c", "1/3", "2/3", 0.25], ["N", "2a", 0, 0, 0]], "relaxed_in": "r²SCAN", "starting_structure": "a calculated one, made by putting other elements into a structure from the Materials Project or the Crystallography Open Database and relaxing it with the learned potential PET-OMat"}, "ground_state": {"method": "r²SCAN", "program": "dft", "energy_above_hull_meV_per_atom": 40, "magnetic_order": "none"}, "notes_on_the_results": {"notes": ["In μΩ cm, the resistivity is 1207 times the transport coupling, λ_tr, over the square of the plasma energy in eV, times 0.90 for how fully 300 K excites the phonons, and times 0.94 for the rest: the current favours the states that scatter least, and the bands change within kT of the Fermi level. The rise with temperature and the value at 77 K are by Ziman's formula, which at 77 K lay 10 to 80% above the full Boltzmann equation in our tests.", "The mean free path isn't scaled to the converged plasma energy, and its convergence with the mesh for the Fermi surface wasn't checked. With an eighth of the points on the mesh for the Fermi surface, the resistivity comes out within 1%, and the wire's differs by under 1%. The full mesh's density of states is within 3% of the converged one. The phonons' own mesh wasn't refined. At q = (0, 0, 0.5) and q = (0.5, 0, 0.5) in the reciprocal axes of the cell that is given, where a distortion would double the primitive cell, the phonons are merely interpolated, so an instability there could be missed."]}, "run_times": {"this_property": ["r²SCAN single point, 2 runs (8 atoms): 3 s (98 k-points) and 13 s (900 k-points) on 4 vCPUs.", "r²SCAN relaxation (8 atoms, 432 k-points, 2 steps): 10 s on 4 vCPUs (Intel Xeon 6975P-C).", "r²SCAN DFPT electron–phonon coupling with its ground state, Boltzmann resistivity and Eliashberg equations (8 atoms, 432 k-points, 16-point q-mesh, 8,192-point fine k- and q-mesh): 10 min on 60 vCPUs (AMD EPYC).", "Together these used 10 vCPU-hours."]}}